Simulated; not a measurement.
{"film": "amorphous InGaZnO₄ of low density (5.24 g/cm³)", "defect": "an oxygen vacancy", "method": "Plane-wave PAW DFT in VASP 6.6.1, with the potentials In_d, Ga_d_GW, Zn, O and H, at 450 eV, in a periodic amorphous cell of about 72 metal atoms, made self-consistent at the one k-point (¼, ¼, ¼). Each run begins with a rough one in PBEsol, which in a charged cell gives a BRMIX warning, as it starts from neutral atoms. Every run is a single point at a structure that r²SCAN relaxed in our DFT code, in a cell that a learned potential had quenched. A defect's structure is a minimum from a search about one site. It needn't be the lowest there, nor its charge the stable one. The cell has one defect for about 100 O, and a uniform background cancels any charge. Its O are matched to the perfect film's by the least movement, which also names any vacant site, and a distance from the defect is from the nearest of that site and its H. r²SCAN and LAK are meta-GGAs, and HSE06 is a screened hybrid. A quadrupole coupling, as NMR sees it, is C_Q = eQV_zz/h, where V_zz is the largest principal value in size of the electric field gradient at the nucleus, with the atoms at rest and no spin. η is that tensor's asymmetry, from 0 to 1, and near 1 the sign of C_Q means little. Q is 2.85783 for ²H, −25.58 for ¹⁷O, 772 for ¹¹⁵In, 107 for ⁷¹Ga and 122 for ⁶⁷Zn, in mb (Pyykkö, Mol. Phys. 116, 1328, 2018), the last good to 8%. The cores are frozen, so their polarisation is left out. The atoms described are any H, any hydroxyl's O, the nearest metal to any H on metal and, where electrons are trapped, the nearby metal or pair of metals whose spheres gain most s electrons in r²SCAN. Beside an H, those must also match the metals that hold the electrons in our DFT code. If that leaves no O or no metal, the most changed one is added, which is that within 4 Å whose 1s level the defect moves most, up or down. In, Ga and Zn count as bonded to O within 2.65, 2.35 and 2.5 Å, and to H within 2.45, 2.2 and 2.25, and H to O within 1.3.", "film's_making": "The film is modelled by 8 cubic, periodic and stoichiometric cells of 168 atoms, with no surface and no hydrogen of their own. A learned potential cooled each from a melt, at 10 K/ps from 1,900 to 700 K, in a swollen box that it then released, which left it less dense, with wider voids. r²SCAN relaxed the cells to zero pressure, though a cube keeps a shear stress of about 1 GPa, and aged them: it put a vacancy (neutral, and +2) or a proton at each O, or a hydride beside each metal atom, relaxed, undid that and relaxed again, and kept any form that was over 0.04 eV lower with no O–O or metal–metal bond. A wider search can still find lower ones. A sputtered or ALD film isn't made so, and its structure may differ.", "known_errors": "Against PySCF's r²SCAN with all electrons in 11 small molecules, the gradients at In, Ga and Zn were on average 10 to 12% too small with the usual potentials, and 2 to 4% with semicore ones, which free the next s and p shells. With either they were about 4% too small at O, and 3% too large at H. In four cells of amorphous InGaZnO₄, semicore potentials raised In's by 10%, Ga's by 9% and Zn's by 4%. No value here is corrected for that. In five defects' cells with the usual potentials, a cutoff of 600 eV or four k-points moved an element's in r²SCAN by under 1% on average. No larger cell was tried, and no second code has repeated a film.", "lab_check": "Against seven measured couplings of Zn, Ga and O in crystalline oxides and hydroxides, r²SCAN's median miss was 20%, which misses our bar of 15%, LAK's 20% and HSE06's 18%. r²SCAN's were 20 to 26% too small at three Ga, 43% at the one Zn, and up to 17% too large at three O. With semicore potentials, which we tried afterwards, its median miss was 18%. We found none at In or H, or in a film.", "series": "Quadrupole couplings: oxygen vacancies in amorphous InGaZnO₄ of low density (5.24 g/cm³)", "cell": {"name": "cell 2, site 98", "atoms_with_no_defect": "In24 Ga24 Zn24 O96", "side_Å": 13.11, "film's_density_g/cm³": 5.24}, "charge": "+2", "metals_about_the_vacant_site_in_the_perfect_film": "InGaZn", "atoms_within_4_Å_of_the_defect_or_described_below,_by_their_numbers_in_this_cell,_xyz_in_Å": "the vacant site: 0.00 0.00 0.00; In 11: 0.31 -1.67 1.94; O 160: -0.13 0.14 2.90; Zn 49: -1.78 2.34 0.19; O 93: -2.54 -0.69 1.82; Zn 55: 0.33 2.15 2.61; O 145: 1.02 -3.16 0.71; O 118: -3.25 1.27 -0.13; O 146: -1.90 -3.14 0.29; O 92: 2.22 2.23 2.04; O 111: -0.77 3.55 -0.96; O 110: -1.07 3.14 1.77; O 139: 2.16 -2.11 -2.35; O 86: 1.99 2.57 -2.10; O 143: -1.33 -2.59 -2.58; O 80: 2.21 -1.49 2.84", "about_this_form": ["The film doesn't go back once this defect is undone, so its changes include a lasting rearrangement."], "nuclei": [{"nucleus": "¹⁷O of atom 160", "is": "the most changed O within 4 Å", "neighbours_(and_how_many_O_each_metal_has)": "Ga at 2.00 Å (5 O), Zn at 2.03 Å (5 O), Zn at 2.08 Å (4 O), In at 2.10 Å (4 O)", "from_the_defect_Å": 2.91, "in_the_perfect_film": "Zn at 1.94 Å (4 O), Ga at 1.95 Å (5 O), Zn at 2.04 Å (4 O), In at 2.17 Å (5 O)", "moved_from_there_Å": 0.06, "in_the_perfect_film_in_r²SCAN": {"C_Q_MHz": 1.67, "η": 0.37}, "C_Q_MHz": {"r²SCAN": -2.3, "LAK": -2.11, "HSE06": -2.46}, "η": {"r²SCAN": 0.52, "LAK": 0.47, "HSE06": 0.53}}, {"nucleus": "⁶⁷Zn of atom 49", "is": "the most changed metal within 4 Å", "neighbours": "O at 1.84, 1.90 and 1.96 Å; nearest metal In at 2.83 Å", "from_the_defect_Å": 2.94, "in_the_perfect_film": "O at 1.98, 1.98, 1.98 and 2.09 Å; nearest metal Zn at 3.00 Å", "moved_from_there_Å": 0.96, "in_the_perfect_film_in_r²SCAN": {"C_Q_MHz": 18.4, "η": 0.28}, "C_Q_MHz": {"r²SCAN": 48.9, "LAK": 49.5, "HSE06": 50.1}, "η": {"r²SCAN": 0.56, "LAK": 0.54, "HSE06": 0.6}}], "other_atoms_within_4_Å": {"columns": "the atom (and its neighbours), its distance from the defect in Å, C_Q in MHz in the perfect film in r²SCAN, the same here in r²SCAN, LAK and HSE06, and η here in r²SCAN", "rows": ["In 11 (4 O, was 5 O) 2.58 233 384 375 408 0.64", "O 93 (Ga3) 3.20 4.10 4.14 3.80 4.31 0.59", "Zn 55 (4 O) 3.40 -20.0 -19.1 -19.4 -20.0 0.31", "O 145 (In4) 3.40 2.70 -3.71 -3.44 -3.91 0.64", "O 118 (Ga2Zn) 3.49 5.29 5.91 5.48 6.05 0.14", "O 146 (In2Ga) 3.68 5.13 4.69 4.30 4.93 0.54", "O 92 (InZn3) 3.75 2.11 2.14 1.95 2.10 0.66", "O 111 (In2Zn2) 3.75 2.23 3.25 2.98 3.40 0.55", "O 110 (InZn2) 3.76 -4.84 5.46 5.19 5.61 0.55", "O 139 (In2GaZn) 3.83 3.62 5.54 5.13 5.73 0.49", "O 86 (Ga2Zn) 3.86 5.46 5.23 4.76 5.44 0.37", "O 143 (In2Zn) 3.89 4.99 4.49 4.01 4.76 0.46", "O 80 (In3Zn) 3.89 3.75 4.31 3.90 4.58 0.63"]}, "run_times": ["r²SCAN ground state, with core levels and field gradients, in VASP, 2 runs (167 to 168 atoms): 902 to 1,088 s each on 16 vCPUs (AMD EPYC).", "LAK ground state, with core levels and field gradients, in VASP (167 atoms): 604 s on 16 vCPUs (Intel Xeon).", "HSE06 ground state, with core levels and field gradients, in VASP (167 atoms): 2,948 s on 16 vCPUs (AMD EPYC)."]}